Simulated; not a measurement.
{"formula": "PbTa2V2O11", "space_group": "R-3m", "property": "Seebeck coefficient against doping and temperature", "of": {"carriers": "electrons"}, "method": {"name": "Boltzmann equation at a constant relaxation time, on HSE06's bands with spin–orbit coupling, as our own script fitted them to its levels and r²SCAN's", "program": "The DFT code and BoltzTraP2 26.3.1", "known_error": "In our only tests with gaps over 1 eV in r²SCAN, on three oxides and TiCoSb, whose gaps reach 2.2 eV, it fell short of all 14 measured coefficients, typically by a third. Our checks add no k-points between the lines that a note describes, so a value can occasionally be off by several times what they show, above all where many bands cross near an edge, as in a supercell."}, "notes": ["Each mass is that of one parabolic band with as many electrons and the same conductivity or Seebeck coefficient.", "The values without an axis are for grains of all orientations side by side.", "While one sign of carrier conducts, the coefficient depends on how the relaxation time changes with energy, and not on its length. The second set of values has scattering in proportion to the density of states, which in doped crystals missed measurements by more, nearly always falling short, and sometimes had the wrong sign.", "Doping only moves the Fermi level in the static crystal's bands, which is crude at 10²¹ per cm³. Phonon drag and polarons are left out, and whether the crystal can be so doped or so heated isn't calculated.", "The remaining notes are on the crystal's structure and ground state.", "In our tests on thirteen oxides of pentavalent V, the gap in r²SCAN was from 13% narrower than the measured one to 30% wider, and more often wider.", "With spin–orbit coupling a gap in r²SCAN is usually too narrow, so it needn't be nearer the real one than the gap without."], "structure": {"cell": {"a": 5.558, "c": 27.06}, "sites": [["Pb", "3a", 0, 0, 0], ["Ta", "6c", 0, 0, 0.1292], ["V", "6c", 0, 0, 0.3933], ["O", "6c", 0, 0, 0.3331], ["O", "9d", 0.5, 0, 0.5], ["O", "18h", 0.1609, 0.8391, 0.0793]], "relaxed_in": "r²SCAN", "starting_structure": "a calculated one from the Open Quantum Materials Database"}, "values": {"net_doping_per_cm3": [1e+18, 1e+19, 1e+20, 1e+21], "seebeck_coefficient_microvolt_per_K": {"300 K": [-514, -319, -147, -89], "600 K": [-648, -451, -266, -138], "900 K": [-729, -531, -338, -168]}, "seebeck_coefficient_with_scattering_by_density_of_states_microvolt_per_K": {"300 K": [-448, -254, -85, 1], "600 K": [-550, -352, -165, -37], "900 K": [-621, -423, -230, -75]}, "seebeck_coefficient_by_axis_microvolt_per_K": {"a": {"300 K": [-516, -321, -150, -87], "600 K": [-650, -452, -267, -138], "900 K": [-730, -532, -339, -169]}, "c": {"300 K": [-503, -307, -134, -102], "600 K": [-641, -445, -262, -141], "900 K": [-724, -526, -334, -163]}}, "conductivity_over_relaxation_time_1e18_per_ohm_m_s": {"300 K": [0.023, 0.23, 2.1, 15], "600 K": [0.019, 0.18, 1.8, 15], "900 K": [0.015, 0.15, 1.5, 13]}, "conductivity_over_relaxation_time_by_axis_1e18_per_ohm_m_s": {"a": {"300 K": [0.029, 0.29, 2.7, 20], "600 K": [0.024, 0.24, 2.3, 19], "900 K": [0.02, 0.2, 1.9, 17]}, "c": {"300 K": [0.011, 0.11, 0.94, 6.6], "600 K": [0.0083, 0.082, 0.77, 6.4], "900 K": [0.0067, 0.066, 0.65, 5.6]}}, "fermi_level_above_the_conduction_band_bottom_eV": {"300 K": [-0.09, -0.03, 0.05, 0.21], "600 K": [-0.25, -0.13, 0.0, 0.18], "900 K": [-0.44, -0.26, -0.08, 0.14]}, "conductivity_mass_in_electron_masses": {"300 K": [1.2, 1.2, 1.4, 1.8], "600 K": [1.5, 1.5, 1.6, 1.9], "900 K": [1.8, 1.8, 1.9, 2.2]}, "seebeck_mass_in_electron_masses": {"300 K": [1.2, 1.2, 1.3, 3.2], "600 K": [1.7, 1.7, 1.8, 2.7], "900 K": [2.1, 2.1, 2.1, 2.4]}, "highest_power_factor_over_relaxation_time_1e10_W_per_m_K2_s": {"300 K": 12, "600 K": 28, "900 K": 37}, "doping_at_that_power_factor_per_cm3": {"300 K": 1e+21, "600 K": 1e+21, "900 K": 1e+21}, "seebeck_coefficient_at_that_power_factor_microvolt_per_K": {"300 K": -89, "600 K": -138, "900 K": -168}, "with_a_coefficient_of_at_least_100_microvolt_per_K": {"highest_power_factor_over_relaxation_time_1e10_W_per_m_K2_s": {"300 K": 4.7}, "doping_at_that_power_factor_per_cm3": {"300 K": 3e+20}, "seebeck_coefficient_at_that_power_factor_microvolt_per_K": {"300 K": -101}}, "gap_of_these_bands_eV": 4.03}, "ground_state": {"method": "r²SCAN", "program": "dft", "energy_above_hull_meV_per_atom": 12, "magnetic_order": "none"}, "notes_on_the_results": {"notes": ["The bands are r²SCAN's, corrected by a fit to HSE06's own levels at 35 k-points. Near the edges the fit misses a point that is left out of it by about 5 meV, on average.", "The bands have a gap of 4.03 eV, against a gap of 2.99 eV in r²SCAN with spin–orbit coupling.", "Within 0.3 eV of their bottom, the conduction bands have minima at Γ (one valley) and at the zone-boundary point k = (0, 0, 1.5) (one valley, 0.20 eV higher). Here k is in the reciprocal axes of the conventional cell. Valleys with a barrier of under 15 meV between them count as one. Where two bands cross, the interpolation can make the crossing look like a valley.", "The sums count the calculated bands' states within 1.2 eV of the band edges, with BoltzTraP2's limit on the Fermi function's argument (fd._FD_XMAX) set to 60. For the second set, our script finds the mean squared velocity at each energy in bins of 0.005 meV, on up to eight randomly shifted k-meshes.", "BoltzTraP2 interpolated the bands from 221 k-points that symmetry leaves distinct, and misses further points near the edges by about 1 meV. The crystal's lattice planes lie up to 9.0 Å apart, so each k-point near a band edge was put on a line of 16 across the zone, at right angles to those planes. As a check, the sums were repeated with lines of half as many, and with a Fourier series that is smoother from one line to the next, each time with other random shifts. That changes the given tables of Seebeck coefficients and conductivities by 1% or less, with a coefficient's size taken as at least 86 μV/K and at most 500.", "The highest power factor is sought among the dopings of 10¹⁷ to 10²¹ per cm³ that give the coefficient the carriers' own sign, and leave the Fermi level within 0.5 eV of the gap. At 300, 600 and 900 K it is still rising at one of those limits. At 300 K its coefficient is under 100 μV/K in size, so the carriers' own conduction of heat would leave a poor thermoelectric."]}, "run_times": {"this_property": ["r²SCAN+SOC single point with band energies, 3 runs (16 atoms, 32 k-points): from 10 s (bands at 5 k-points) to 25 s (bands at 58 k-points) on 16 vCPUs (AMD EPYC), summing to 52 s.", "Gaussian-process model of a hybrid's correction to the bands, 3 runs: 1 to 2 s each on 4 vCPUs (AMD EPYC), summing to 5 s.", "HSE06+SOC single point with band energies, 3 runs (16 atoms, 25 k-points, light settings): from 1.8 min (bands at 9 k-points) to 2.6 min (bands at 12 k-points) on 16 vCPUs (AMD EPYC), summing to 6.5 min.", "r²SCAN+SOC single point with band energies, 2 runs (16 atoms, 32 k-points): 1.8 min (bands at 80 k-points) and 1.9 min (bands at 81 k-points) on 16 vCPUs (Intel Xeon).", "BoltzTraP2, band interpolation and Boltzmann transport, 3 runs (16 atoms, 16 bands): from 26 s (113 irreducible k-points) to 29 s (221 irreducible k-points) on 4 vCPUs (AMD EPYC), summing to 82 s.", "BoltzTraP2, band interpolation and search for valleys (16 atoms, 16 bands, 66 irreducible k-points): 2 s on 4 vCPUs (AMD EPYC).", "Together these used 3.0 vCPU-hours."]}}